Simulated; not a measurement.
{"material": "amorphous Hf₅₄Al₄₆ oxynitride with 44% N", "nominal_atomic_percent": {"Al": 18.77, "Hf": 22.03, "N": 26.05, "O": 33.15}, "how_its_cells_were_made": "The learned potential PET-MAD-S 1.6 cooled 6 melts of about 100 atoms (starting temperature 4000 to 4300 K) at 89 to 95 K/ps, with its pressure corrected to DFT's, to 45% of their starting temperature, and then to 300 K in a few ps. VASP, in r²SCAN+rVV10 without spin, then relaxed each glass's atoms and volume at 0 K. Springs kept the hot anions from pairing. So fast a quench leaves more disorder than a real glass has, and the composition may really crystallise or unmix.", "cell": "Number 2 of 6. One cell's values scatter about the glass's.", "atoms_in_the_cell": {"Al": 19, "Hf": 21, "N": 25, "O": 33}, "structure": {"method": "A learned potential's quench, last relaxed in r²SCAN+rVV10 by our DFT code.", "cubic_cell_side_angstrom": 10.574, "positions_angstrom": {"Al": [[9.99, 9.1, 8.04], [3.3, 3.65, 5.1], [1.5, 8.69, 6.52], [5.83, 6.54, 0.39], [0.79, 4.69, 3.47], [10.22, 3.34, 9.0], [5.47, 8.65, 9.28], [0.43, 0.13, 10.0], [8.16, 4.27, 1.0], [5.29, 3.48, 0.25], [3.35, 10.1, 0.94], [6.17, 0.54, 4.5], [3.32, 6.32, 6.74], [9.41, 3.88, 6.37], [10.44, 6.69, 1.19], [3.9, 4.65, 2.49], [4.39, 9.3, 6.46], [4.32, 1.92, 2.63], [3.18, 7.08, 0.45]], "Hf": [[8.14, 8.63, 5.89], [2.96, 3.79, 8.26], [8.32, 8.47, 0.17], [2.31, 7.26, 3.68], [1.31, 1.26, 6.88], [10.38, 6.47, 6.03], [2.67, 0.15, 4.34], [9.99, 2.13, 3.57], [7.52, 0.92, 1.89], [5.93, 3.49, 7.2], [7.06, 3.44, 3.99], [8.18, 1.24, 6.7], [8.26, 5.89, 8.54], [8.13, 6.96, 3.06], [8.04, 1.86, 9.72], [10.34, 9.59, 3.88], [5.56, 6.11, 5.01], [4.96, 1.12, 9.08], [1.41, 2.46, 0.61], [5.27, 8.61, 2.88], [0.93, 6.05, 9.04]], "N": [[10.19, 1.78, 10.3], [8.55, 3.9, 9.79], [4.34, 4.72, 6.26], [6.77, 1.68, 8.1], [2.69, 10.02, 6.3], [9.9, 2.3, 7.4], [6.95, 7.44, 9.55], [9.37, 0.44, 2.78], [6.65, 7.65, 1.71], [1.95, 0.49, 0.41], [2.75, 5.83, 8.34], [1.68, 9.16, 3.5], [10.31, 4.72, 4.93], [0.79, 0.99, 4.77], [4.29, 7.02, 3.78], [8.21, 2.97, 2.38], [10.16, 5.09, 7.73], [4.85, 3.46, 9.03], [8.83, 7.42, 7.3], [6.33, 1.94, 0.27], [7.53, 4.6, 6.9], [3.79, 3.14, 1.4], [1.36, 3.86, 9.63], [9.37, 7.75, 4.5], [1.88, 7.04, 5.68]], "O": [[2.16, 3.13, 6.41], [4.47, 7.37, 9.91], [1.46, 6.92, 0.27], [4.64, 7.51, 6.53], [4.85, 10.0, 4.88], [9.53, 8.12, 1.85], [6.63, 10.09, 2.99], [2.57, 4.7, 3.78], [4.12, 5.85, 1.24], [3.49, 2.11, 4.21], [0.71, 10.5, 8.24], [3.49, 8.43, 1.58], [8.66, 2.62, 5.08], [0.78, 7.83, 7.92], [4.74, 10.05, 10.34], [7.31, 5.42, 4.06], [6.21, 2.13, 5.59], [6.0, 1.81, 3.17], [3.16, 1.55, 8.2], [6.42, 4.85, 0.71], [5.12, 4.32, 3.74], [7.83, 10.41, 0.2], [3.95, 0.18, 2.49], [9.07, 5.58, 1.82], [0.9, 6.22, 2.61], [7.69, 10.54, 5.22], [6.69, 7.86, 4.63], [10.44, 9.32, 6.06], [8.53, 10.07, 7.61], [9.59, 6.64, 10.11], [5.28, 9.79, 7.9], [9.97, 9.25, 9.86], [0.69, 3.25, 2.4]]}}, "density": {"method": "The volume that VASP's r²SCAN+rVV10 gave after the learned potential's quench.", "known_error": "It was 4% from the measured density (root mean square) in 45 oxide glasses and dense films.", "g_per_cm3": 7.22}, "thermal_conductivity": {"method": "Calculated by the harmonic theory of Allen and Feldman, in r²SCAN+rVV10 without spin, by our plane-wave PAW DFT code. That relaxed the cell's atoms again at its volume, to 0.003 eV/Å, and found its force constants by perturbation theory, at 500 eV and Γ. They were interpolated to 4×4×4 wavevectors, with the long-ranged forces of the Born charges. A mode's diffusivity sums its couplings to the others by the heat flux, and we gave that sum's delta function a Gaussian's standard deviation of 1.4 meV, which is four spacings of the lower half of the modes. The modes have Bose–Einstein statistics, and the structure is frozen at every temperature. Anharmonicity, the long free paths of sound waves, any electrons' heat and a film's interfaces are left out.", "known_error": "It usually reads low, and it failed its check on films. For about 55 bulk oxide glasses at room temperature, it gave a median 0.8 of the measured value, and 0.65 to 1.1 for eight in ten. About a quarter of those were measured as diffusivities, which we multiplied by our own heat capacities. For 19 oxide and nitride films the median was 0.8 too, but that range was 0.5 to 1.6, and it predicted the changes between one laboratory's films no better than assuming none. In–Zn and In–Ga–Zn oxides read 0.45 to 0.75, and no oxide of Hf or Zr could be checked. Other temperatures are nearly unchecked, and the cold values can be much lower still, as Si₃N₄'s was at 100 K.", "at_300_k_w_per_m_k": 0.807, "along_x_y_and_z_at_300_k_w_per_m_k": [0.804, 0.854, 0.763], "by_temperature_w_per_m_k": {"100 K": 0.346, "150 K": 0.505, "200 K": 0.634, "250 K": 0.733, "300 K": 0.807, "400 K": 0.904, "500 K": 0.959, "600 K": 0.993}}, "dielectric_response": {"method": "Perturbation theory in r²SCAN+rVV10 by our DFT code, on a shifted 2×2×2 mesh, with the ions' part from the harmonic modes at Γ. One soft mode can dominate that part in a cell.", "known_error": "These weren't themselves checked against measurements. In 356 oxide cells both constants were a median 2% above those of a method in VASP, whose static constant erred by about 25% against measured oxides. That one was 1.6 to 1.8 times too high for five of nine films with much La or Zr, and only 0.4 to 0.6 of the four highest measured constants, those of Nb₂O₅, SrTa₂O₆, LaLuO₃ and a bismuth borate.", "electronic_dielectric_constant": 4.83, "static_dielectric_constant": 16.4, "mean_born_charges_e": {"Al": 2.86, "Hf": 4.54, "N": -2.9, "O": -2.34}}, "run_times": ["r²SCAN+rVV10 relaxation, perturbation theory with a field and Allen–Feldman sums in our DFT code (98 atoms): 685 s on 16 vCPUs (AMD EPYC)."]}